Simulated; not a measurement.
{"formula": "NaScSi2O6", "space_group": "C2/c", "property": "band gap", "method": {"name": "HSE06, without phonons or spin–orbit coupling, but for the values that name the coupling", "program": "dft"}, "notes": ["HSE06's band edges were sought on its k-mesh, at points where the ground state's bands lie at or near their edges, and where its own levels pointed to a narrower gap. So a place that symmetry doesn't fix is usually taken from those bands, and is only rough.", "Coordinates of k are in the reciprocal axes of the conventional cell."], "structure": {"cell": {"a": 9.862, "b": 9.043, "c": 5.357, "beta": 107.41}, "sites": [["Na", "4e", 0, 0.1985, 0.25], ["Sc", "4e", 0, 0.6041, 0.25], ["Si", "8f", 0.2088, 0.0872, 0.7541], ["O", "8f", 0.1186, 0.4206, 0.1467], ["O", "8f", 0.1403, 0.2482, 0.6918], ["O", "8f", 0.1496, 0.0068, 0.9777]], "relaxed_in": "r²SCAN", "starting_structure": "a measured one from the Crystallography Open Database"}, "values": {"band_gap_eV": 7.07, "gap_type": "indirect", "valence_top_at": "Γ", "conduction_bottom_at": "near k = (0.12, 0, −0.45)", "least_direct_gap_eV": 7.24, "least_direct_gap_at": "Γ", "band_gap_with_spin_orbit_eV": 7.07}, "ground_state": {"method": "r²SCAN", "program": "dft", "energy_above_hull_meV_per_atom": 0, "band_gap_eV": 5.64, "magnetic_order": "none"}, "notes_on_the_results": {"notes": ["Spin–orbit coupling doesn't change the gap in r²SCAN on this structure, and so is taken not to change HSE06's."], "on_the_method": {"known_error": "In our tests on 19 crystals other than halides to which it gave over 6 eV, HSE06 missed the measured gap, mostly an edge of absorption, by 0.65 eV on average, and was usually too narrow."}}, "run_times": {"this_property": ["HSE06 single point with band energies (20 atoms, 24 k-points, bands at 5 k-points): 16 s on 16 vCPUs (AMD EPYC).", "r²SCAN+SOC single point with band energies (20 atoms, 45 k-points, with a search for the band edges over many further k-points): 12 s on 16 vCPUs (AMD EPYC).", "Together these used 7.5 vCPU-minutes.", "Of these, the runs added for a study of the band edges with spin–orbit coupling (methods run: r²SCAN+SOC) used 3.2 vCPU-minutes.", "A calculation may also rest on runs that weren't added for it."]}}